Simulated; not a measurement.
{"title": "Selective deposition: binding and first reactions of PH₂(tBu) [(tert-butyl)phosphine] on amorphous Si₃N₄ with 4.3 NH₂ and 4.3 NH per nm²", "notation": "A star marks what is bound to the surface. tBu is tert-butyl.", "series": [{"series": "Selective deposition: PH₂(tBu) [(tert-butyl)phosphine] on each surface", "what_changes": "the surface"}, {"series": "Selective deposition: each precursor on amorphous Si₃N₄ with 4.3 NH₂ and 4.3 NH per nm²", "what_changes": "the precursor"}], "method": {"slab": "The slab was cut from a glass that learned NEP potentials quenched from the melt, and that r²SCAN+rVV10 relaxed to zero stress. Its lower part is held, and the cut bonds there are capped with H. The learned PET-MAD-S 1.6 annealed both the glass and the slab's top, and r²SCAN+rVV10 then chose among several forms. For this record DFT relaxed all but the 39 held atoms of the slab's 105 (Si₃₁N₄₆H₂₈), in a periodic cell of 10.73 by 10.87 Å at 87° (1.16 nm²) that is 30 Å high.", "dft": "Plane-wave PAW DFT, with a cutoff of 510 eV (around which the plane waves fade out), the Γ point alone, Gaussian smearing of 0.01 eV and a dipole correction. Each gas is one molecule in a box, at the same cutoff. Structures were converged on r²SCAN+rVV10's own forces, to 0.03 eV/Å unless a doubt says otherwise, by our optimiser, in which a learned potential only chooses the next point. Each energy is then a single point with a search for lower electronic states, magnetic ones included. The values in HSE06-D3(BJ), optB88-vdW, rev-vdW-DF2 and ωB97M-V are such single points on r²SCAN+rVV10's structures, and not those methods' own minima or saddles.", "search_for_poses": "Poses of the whole molecule were proposed by the learned potential PET-MAD-S 1.6.0 and another learned potential, from 240 starts and by brief heating. DFT relaxed 6 of the lowest. The bound state is the lowest that stayed whole, of those and of the reactions' own starts, and a lower one may exist.", "search_for_reactions": "The sorts of reaction were chosen by rule, from the molecule's groups and the face's sites. Each was searched with the potential PET-MAD (PET-MAD-S 1.6, learned from r²SCAN without spin), with D3(BJ) added, from many docked starts at a few sites of each kind and from the lowest poses, by climbing from half-made bonds and by driving them. A second search with a learned potential proposed further paths. DFT followed the likeliest paths of the likeliest sorts, going by their tops and by how firmly their products are held. A product is its own path's, and a lower one may lie at another site. A saddle has a negative curvature in DFT, and was followed down on both sides. No barrier was searched for between the gas, the bound state and a path's own start. A lower path, or another reaction altogether, may exist.", "warnings": "The optimiser's points go through the program's interface for dynamics, which can warn of a trajectory's energy whenever the search jumps to an unrelated structure. A real change of electronic state at a given structure shows against its single point, and is then listed as a doubt.", "states": "All of these are r²SCAN+rVV10's, unless a key names another method. An atom's number is its place in the cell, and a bonded neighbour is any atom within about 1.3 times the sum of the covalent radii, which at a saddle can be a mere contact. Energies count from the surface before the step, with any arriving gas far away. An imaginary wavenumber is from DFT's curvature along a direction that the optimiser's model gave, so its size is a lower limit. A slab's gap and edges are those of the whole thin slab at its k-points, surface states and underside included, so they aren't the material's own. Where a molecule has no bound empty level, its LUMO is a state of its box. The dipole is the whole cell's, and is positive where its positive end is on top. Lists of vibrations hold the other atoms still, and so can give a smaller imaginary one. Positions are those of the molecule and the atoms that hold it, with the vacuum along +z."}, "known_errors": ["This method's transition states missed our check against measurements: r²SCAN+rVV10 put 18 of 19, mostly of small molecules on silicon and metals, lower against the gas than experiments do, and was off by 0.38 eV on average (76% of their mean size, or 3.7 decades in a rate at 250 °C), and rev-vdW-DF2 by 0.30 eV (59%). A second check judged r²SCAN+rVV10's mean errors by pass marks that we fixed beforehand. Its measurements are mostly of small molecules, and its desorptions mostly of weakly bound ones, near 200 K. The 55 free-energy barriers to desorption from metals were 22% off, mostly too high, which passes, but is no better than guessing one value for all (rev-vdW-DF2 was 30% off, mostly too low, and misses). Without Au and Ag r²SCAN+rVV10's error is 32%, which would miss. The 31 on bare oxides and graphite were 18% off, which passes (rev-vdW-DF2 was 29% off, and misses). The 20 prefactors of desorption were 1.5 decades off, mostly too high, which only just passes, but is no better than guessing one value for all. The 16 free-energy barriers to a first reaction on metals were 26% off, mostly too low, which misses (rev-vdW-DF2 was 26% off, mostly too low, and misses). The 14 free-energy barriers to a layer's decomposition on metals were 51% off, mostly too high, which misses, and is no better than guessing one value for all (rev-vdW-DF2 was 50% off, and misses). The worst was four times too high, in a perfect layer that left its fragments no free site, and 3 more layers gave no value. The 10 chances that a precursor reacts at a collision were 4.2 decades off, too high in 8, which misses, and is no better than guessing one value for all (rev-vdW-DF2 was 4.0 decades off, too high in 8, and misses). About half of those references are our estimates from the dose that saturates a face, whereas the calculation is for its best site. The 12 chances that H₂ or CH₄ reacts at a collision with a metal were 1.6 decades off, too high in 12, which passes (rev-vdW-DF2 was 1.0 decades off, too high in 10, and passes). The 43 full layers' densities were 27% off, which misses. On metals the outcome was right for 42 of 43 molecules that react on heating, and 18 of 27 that leave whole, which misses. Another 5 of its slowest cases hadn't ended. No rate was checked for a precursor of Mo, Ru or Hf, on a native oxide, or for any precursor on a layer.", "In r²SCAN+rVV10, 39 bound states moved by 0.02 eV on average (1% of the binding), and by 0.2 eV at most. The tops of 34 fastest reactions moved by 0.11 eV (11% of the barrier): four were lower by 0.1 to 0.5 eV, and three were higher, the worst by 0.8 and 1.2 eV. Once a slower reaction's top fell by 0.5 eV, which made it the fastest. Both searches share their potentials and their rules for sites, so they can miss the same path.", "Outside the rates, energies are electronic ones, extrapolated to no smearing, with no zero-point, thermal or entropy terms and no spin–orbit coupling. They hold for this slab and coverage, and the slab's size wasn't varied for this case.", "The face is one ideal slab, without steps, defects or impurities other than any that its description names, and it carries one such molecule in each cell.", "These are calculated steps on ideal slabs, and no forecast of whether or where a film grows, even where the methods agree. A rule that we built on such steps called 22 of 50 published cases of selective deposition rightly (44%), where always saying “no selectivity” gets 25.", "The Si₃N₄ slab isn't in its lowest form. The values here count from the slab as it was prepared, unless they say otherwise."], "doubts": ["This is one patch of 1.2 nm² of one glass, whose sites differ from each other and from other patches'. Its top has tetrahedra that share an edge, which may be unusually reactive."], "binding": {"value": {"quantity": "adsorption energy, which is negative where it binds. With its sign turned it's the barrier to desorption, if none lies in the way of adsorption", "eV": {"r²SCAN+rVV10": -0.54, "HSE06-D3(BJ)": -0.65, "optB88-vdW": -0.63, "rev-vdW-DF2": -0.47, "ωB97M-V": -0.58}, "agreement": "The slab's 5 methods with dispersion agree on the sign, and span 0.18 eV, or 33% of r²SCAN+rVV10's value."}, "relaxed_poses_above_the_lowest_in_r²SCAN+rVV10_eV": "0.00, 0.00, 0.00, 0.02, 0.02, 0.03. These are the relaxations' own energies, before any search for a lower magnetic state.", "held_by": "1 hydrogen bond between its P and the face's H", "shortest_distances_Å": {"its P to the face's H": 2.58}, "states": {"the surface alone": {"bonded_neighbours_Å": {"H95": "N94 1.01", "H101": "N100 1.01"}, "bader_charges_e": {"H95": 0.39, "H101": 0.38}, "gap_eV": {"r²SCAN+rVV10": 3.77, "HSE06-D3(BJ)": 4.4}, "band_edges_from_the_vacuum_eV": {"r²SCAN+rVV10": {"highest_filled": -4.53, "lowest_empty": -0.76}, "HSE06-D3(BJ)": {"highest_filled": -5.15, "lowest_empty": -0.75}}, "dipole_e_Å": 0.48}, "the free molecule": {"bonded_neighbours_Å": {"P106": "H108 1.42, H107 1.42, C110 1.88"}, "bader_charges_e": {"P106": 1.44}, "homo_lumo_gap_eV": {"r²SCAN+rVV10": 5.8, "HSE06-D3(BJ)": 6.07}}, "the bound molecule": {"bonded_neighbours_Å": {"H95": "N94 1.01", "H101": "N100 1.02", "P106": "H107 1.42, H108 1.42, C110 1.87"}, "bader_charges_e": {"H95": 0.39, "H101": 0.4, "P106": 1.43, "sum over the atoms from the gas": 0.01}, "gap_eV": {"r²SCAN+rVV10": 3.73, "HSE06-D3(BJ)": 4.32}, "dipole_e_Å": 0.52}}, "vibrations": {"method": "r²SCAN+rVV10, harmonic, with imaginary wavenumbers written as negative", "moving_atoms": "C4H11P", "zero_point_energy_less_the_reactants_eV": 0.02, "wavenumbers_per_cm": [3100, 3091, 3085, 3075, 3073, 3067, 3003, 2998, 2992, 2371, 2357, 1507, 1497, 1493, 1478, 1475, 1468, 1412, 1383, 1379, 1232, 1230, 1206, 1092, 1049, 1044, 959, 949, 943, 847, 829, 796, 588, 385, 382, 353, 304, 292, 281, 277, 246, 205, 79, 64, 52, 42, 37, 30]}, "positions_Å": "N94 6.20 2.79 13.89; H95 5.30 2.80 14.34; N100 7.10 7.70 14.06; H101 6.58 6.89 14.41; P106 5.01 5.35 15.76; H107 3.92 4.79 15.04; H108 5.06 4.32 16.73; C109 2.78 6.01 17.38; C110 4.02 6.61 16.74; C111 4.94 7.20 17.82; C112 3.62 7.70 15.74; H113 2.23 6.77 17.93; H114 2.12 5.59 16.62; H115 3.04 5.21 18.08; H116 4.41 7.98 18.37; H117 5.84 7.64 17.38; H118 5.25 6.43 18.54; H119 4.50 8.21 15.32; H120 3.06 7.28 14.91; H121 3.01 8.46 16.24"}, "reactions": [{"sort": "loss of a proton from its P–H to the face's N", "equation": "PH₂(tBu) → C₄H₁₀P* + H*, by P–H scission, with the H going to the face's N, opening one of the face's Si–N bonds", "reacting_bonds": {"where_the_path's_search_began": "with the molecule's H brought to an NH bonded to two Si, and its P to a Si atom bonded to four N and one Si, across the bond between those", "bonds_to_form": ["H108–N72", "P106–Si59"], "bonds_to_break": ["P106–H108", "N72–Si59"]}, "outcome": "Two saddles were found on the path.", "values": [{"quantity": "barrier, from the bound molecule to the highest saddle", "eV": {"r²SCAN+rVV10": 1.74, "HSE06-D3(BJ)": 1.7, "optB88-vdW": 1.74, "rev-vdW-DF2": 1.63, "ωB97M-V": 1.89}, "agreement": "The slab's 5 methods with dispersion span 0.26 eV, or 15% of r²SCAN+rVV10's value."}, {"quantity": "energy of the highest saddle, from the reactants apart", "eV": {"r²SCAN+rVV10": 1.21, "HSE06-D3(BJ)": 1.05, "optB88-vdW": 1.1, "rev-vdW-DF2": 1.15, "ωB97M-V": 1.3}, "agreement": "The slab's 5 methods with dispersion agree on the sign, and span 0.25 eV, or 21% of r²SCAN+rVV10's value."}, {"quantity": "reaction energy with all the products on the surface, from the reactants apart", "eV": {"r²SCAN+rVV10": 0.26, "HSE06-D3(BJ)": 0.14, "optB88-vdW": 0.16, "rev-vdW-DF2": 0.3, "ωB97M-V": 0.3}, "agreement": "The slab's 5 methods with dispersion agree on the sign, and span 0.16 eV, or 62% of r²SCAN+rVV10's value."}], "states": [{"state": "the path's start", "is": "a minimum", "energy_eV": -0.41, "lengths_Å": {"H108–N72": 2.74, "P106–Si59": 4.29, "P106–H108": 1.42, "N72–Si59": 1.76}, "bonded_neighbours_Å": {"Si59": "N55 1.70, N49 1.73, N50 1.73, N72 1.76, Si69 2.41", "N72": "H90 1.01, Si69 1.74, Si59 1.76", "P106": "H108 1.42, H107 1.42, C110 1.87", "H108": "P106 1.42"}, "bader_charges_e": {"Si59": 3.19, "N72": -1.95, "P106": 1.45, "H108": -0.51, "sum over the atoms from the gas": 0.02}, "gap_eV": {"r²SCAN+rVV10": 3.61, "HSE06-D3(BJ)": 4.16}, "dipole_e_Å": 0.67}, {"state": "saddle 1", "is": "a saddle", "energy_eV": 0.49, "lengths_Å": {"H108–N72": 1.2, "P106–Si59": 3.81, "P106–H108": 1.92, "N72–Si59": 1.83}, "angles_deg": {"P106–H108–N72": 155, "Si59–N72–H108": 109, "H108–P106–Si59": 35, "N72–Si59–P106": 52}, "imaginary_wavenumber_per_cm": 369, "bonded_neighbours_Å": {"Si59": "N55 1.68, N49 1.70, N50 1.71, N72 1.83, Si69 2.47", "N72": "H90 1.02, H108 1.20, Si69 1.82, Si59 1.83", "P106": "H107 1.43, C110 1.89", "H108": "N72 1.20"}, "bader_charges_e": {"Si59": 3.19, "N72": -1.78, "P106": 0.44, "H108": 0.36, "sum over the atoms from the gas": -0.19}, "gap_eV": {"r²SCAN+rVV10": 2.74, "HSE06-D3(BJ)": 3.27}, "dipole_e_Å": -0.06}, {"state": "intermediate 1", "is": "a minimum", "energy_eV": 0.45, "lengths_Å": {"H108–N72": 1.08, "P106–Si59": 3.88, "P106–H108": 2.22, "N72–Si59": 1.86}}, {"state": "saddle 2", "is": "a saddle", "energy_eV": 1.21, "lengths_Å": {"H108–N72": 1.01, "P106–Si59": 2.82, "P106–H108": 2.5, "N72–Si59": 2.01}, "angles_deg": {"P106–H108–N72": 117, "Si59–N72–H108": 108, "H108–P106–Si59": 56, "N72–Si59–P106": 78}, "imaginary_wavenumber_per_cm": 74, "bonded_neighbours_Å": {"Si59": "N50 1.74, N55 1.74, N49 1.77, N72 2.01, Si69 2.56, P106 2.82", "N72": "H108 1.01, H90 1.02, Si69 1.79, Si59 2.01", "P106": "H107 1.43, C110 1.92, Si59 2.82", "H108": "N72 1.01"}, "bader_charges_e": {"Si59": 2.95, "N72": -1.67, "P106": 0.42, "H108": 0.43, "sum over the atoms from the gas": -0.12}, "gap_eV": {"r²SCAN+rVV10": 2.93, "HSE06-D3(BJ)": 3.44}, "dipole_e_Å": 0.23}, {"state": "the path's end", "is": "a minimum", "energy_eV": 0.26, "lengths_Å": {"H108–N72": 1.01, "P106–Si59": 2.33, "P106–H108": 2.79, "N72–Si59": 3.1}, "bonded_neighbours_Å": {"Si59": "N55 1.72, N50 1.73, N49 1.74, P106 2.33", "N72": "H108 1.01, H90 1.01, Si69 1.71", "P106": "H107 1.42, C110 1.91, Si59 2.33", "H108": "N72 1.01"}, "bader_charges_e": {"Si59": 2.94, "N72": -1.56, "P106": 0.3, "H108": 0.39, "sum over the atoms from the gas": -0.21}, "gap_eV": {"r²SCAN+rVV10": 3.86, "HSE06-D3(BJ)": 4.4}, "dipole_e_Å": 0.4}], "vibrations_at_its_top": {"method": "r²SCAN+rVV10, harmonic, with imaginary wavenumbers written as negative", "moving_atoms": "C4H12NPSi", "zero_point_energy_less_the_reactants_eV": 0.1, "wavenumbers_per_cm": [3575, 3426, 3089, 3086, 3068, 3062, 3057, 3037, 2995, 2981, 2976, 2305, 1565, 1508, 1498, 1489, 1477, 1472, 1467, 1405, 1375, 1373, 1218, 1211, 1184, 1038, 1029, 948, 938, 935, 912, 889, 869, 816, 762, 660, 613, 562, 520, 476, 412, 394, 382, 375, 366, 328, 311, 300, 287, 271, 240, 162, 97, 59, 48, 21, -39]}, "positions_Å": {"saddle 2": "N49 11.11 7.09 11.88; N50 11.61 9.74 11.89; N55 8.92 8.80 12.34; Si59 10.61 8.58 12.70; Si69 13.04 9.39 12.75; N72 12.15 8.45 13.99; H90 12.53 7.53 14.17; P106 9.42 9.31 15.15; H107 9.28 7.89 15.08; H108 11.87 8.90 14.84; C109 11.56 9.00 17.13; C110 10.07 9.34 16.95; C111 9.83 10.75 17.47; C112 9.24 8.36 17.78; H113 11.83 9.05 18.19; H114 11.79 7.98 16.79; H115 12.21 9.70 16.61; H116 10.14 10.83 18.52; H117 8.78 11.02 17.41; H118 10.41 11.50 16.92; H119 8.18 8.57 17.69; H120 9.41 7.33 17.45; H121 9.52 8.42 18.84", "the path's end": "N49 11.10 7.08 11.88; N50 11.60 9.68 12.15; N55 8.82 8.83 12.33; Si59 10.47 8.49 12.69; Si69 13.08 9.34 12.99; N72 12.98 8.54 14.51; H90 13.47 7.66 14.58; P106 10.22 8.80 14.99; H107 8.80 8.83 14.96; H108 12.97 9.06 15.37; C109 9.65 6.09 15.86; C110 10.25 7.42 16.32; C111 11.64 7.18 16.90; C112 9.37 7.99 17.44; H113 9.71 5.36 16.68; H114 8.61 6.19 15.58; H115 10.18 5.68 15.00; H116 11.55 6.53 17.77; H117 12.10 8.11 17.24; H118 12.31 6.70 16.20; H119 9.76 8.94 17.82; H120 8.34 8.16 17.11; H121 9.34 7.28 18.27"}}, {"sort": "exchange of its H with the face's N–H", "equation": "N–H* + PH₂(tBu) → N–PH(tBu)* + H₂", "reacting_bonds": {"where_the_path's_search_began": "at an NH₂ bonded to one Si, with that group's own hydrogen", "bonds_to_form": ["H95–H108", "P106–N94"], "bonds_to_break": ["N94–H95", "P106–H108"]}, "outcome": "One saddle was found on the path.", "clusters": "A value “on a cluster” is the slab's in ωB97M-V, plus the named method's less ωB97M-V's on C4H16NPSi, which is cut from each structure around the reacting atoms, with H on its 3 cut bonds. A gas is its own cluster. Those runs are the DFT code's, all-electron and scalar-relativistic, with the functionals in x2c-TZVPPall with added diffuse functions, and with no counterpoise correction. CCSD(T) is on restricted Hartree–Fock orbitals, with a frozen core and frozen natural orbitals, in x2c-TZVPPall, and MP2 adds the step to x2c-QZVPPall with diffuse functions, without extrapolating. Whatever the cluster leaves out, such as most of a molecule's binding by dispersion, stays the hybrid's. As a test of the cut, the change from r²SCAN+rVV10 to ωB97M-V in the barrier differs by 0.03 eV between cluster and slab, or 1% of that value.", "values": [{"quantity": "barrier, from the bound molecule to the highest saddle", "eV": {"r²SCAN+rVV10": 2.36, "HSE06-D3(BJ)": 2.35, "optB88-vdW": 2.27, "rev-vdW-DF2": 2.18, "ωB97M-V": 2.47}, "agreement": "The slab's 5 methods with dispersion span 0.29 eV, or 12% of r²SCAN+rVV10's value."}, {"quantity": "energy of the highest saddle, from the reactants apart", "eV": {"r²SCAN+rVV10": 1.83, "CCSD(T) on a cluster": 1.95, "HSE06-D3(BJ)": 1.7, "optB88-vdW": 1.64, "rev-vdW-DF2": 1.71, "ωB97M-V": 1.89}, "agreement": "The slab's 5 methods with dispersion agree on the sign, and span 0.25 eV, or 14% of r²SCAN+rVV10's value."}, {"quantity": "reaction energy with all the products on the surface, from the reactants apart", "eV": {"r²SCAN+rVV10": -0.12, "CCSD(T) on a cluster": -0.2, "HSE06-D3(BJ)": -0.2, "optB88-vdW": -0.32, "rev-vdW-DF2": -0.14, "ωB97M-V": -0.19}, "agreement": "The slab's 5 methods with dispersion agree on the sign, and span 0.20 eV, or 167% of r²SCAN+rVV10's value."}, {"quantity": "reaction energy with the by-product in the gas, from the reactants apart", "eV": {"r²SCAN+rVV10": -0.03, "CCSD(T) on a cluster": -0.1, "HSE06-D3(BJ)": -0.1, "optB88-vdW": -0.21, "rev-vdW-DF2": -0.06, "ωB97M-V": -0.09}, "agreement": "The slab's 5 methods with dispersion agree on the sign, and span 0.18 eV."}, {"quantity": "desorption energy of the by-product, which includes the surface's relaxation afterwards, with no barrier searched for", "eV": {"r²SCAN+rVV10": 0.08, "CCSD(T) on a cluster": 0.1, "HSE06-D3(BJ)": 0.1, "optB88-vdW": 0.11, "rev-vdW-DF2": 0.08, "ωB97M-V": 0.1}, "agreement": "The slab's 5 methods with dispersion agree on the sign, and span 0.03 eV, about a value near zero."}], "states": [{"state": "the saddle", "is": "a saddle", "energy_eV": 1.83, "lengths_Å": {"H95–H108": 1.6, "P106–N94": 1.83, "N94–H95": 1.05, "P106–H108": 2.15}, "angles_deg": {"N94–H95–H108": 122, "P106–H108–H95": 70, "H95–N94–P106": 96, "H108–P106–N94": 72}, "imaginary_wavenumber_per_cm": 287, "bonded_neighbours_Å": {"N94": "H96 1.05, H95 1.05, Si62 1.81, P106 1.83", "H95": "N94 1.05", "P106": "H107 1.46, N94 1.83, C110 1.89", "H108": "none"}, "bader_charges_e": {"N94": -1.72, "H95": 0.42, "P106": 1.46, "H108": -0.52}, "gap_eV": {"r²SCAN+rVV10": 3.22, "HSE06-D3(BJ)": 3.75}, "dipole_e_Å": 0.2}, {"state": "the path's end", "is": "a minimum", "energy_eV": -0.12, "lengths_Å": {"H95–H108": 0.75, "P106–N94": 1.71, "N94–H95": 5.65, "P106–H108": 5.8}, "bonded_neighbours_Å": {"N94": "H96 1.03, P106 1.71, Si62 1.73", "H95": "H108 0.75", "P106": "H107 1.44, N94 1.71, C110 1.87", "H108": "H95 0.75"}, "bader_charges_e": {"N94": -1.94, "H95": -0.02, "P106": 1.69, "H108": 0.01}, "gap_eV": {"r²SCAN+rVV10": 3.97, "HSE06-D3(BJ)": 4.65}, "dipole_e_Å": 0.36}, {"state": "the surface after the step", "is": "a minimum", "lengths_Å": {"P106–N94": 1.71}, "bonded_neighbours_Å": {"N94": "H96 1.03, P106 1.71, Si62 1.73", "P106": "H107 1.44, N94 1.71, C110 1.87"}, "bader_charges_e": {"N94": -1.94, "P106": 1.69}, "gap_eV": {"r²SCAN+rVV10": 3.88, "HSE06-D3(BJ)": 4.56}, "band_edges_from_the_vacuum_eV": {"r²SCAN+rVV10": {"highest_filled": -4.72, "lowest_empty": -0.85}, "HSE06-D3(BJ)": {"highest_filled": -5.35, "lowest_empty": -0.79}}, "dipole_e_Å": 0.36}]}, {"sort": "exchange of its tBu with the face's N–H", "equation": "N–H* + PH₂(tBu) → N–PH₂* + isobutane", "reacting_bonds": {"where_the_path's_search_began": "at an NH₂ bonded to one Si, with that group's own hydrogen", "bonds_to_form": ["H99–C110", "P106–N97"], "bonds_to_break": ["N97–H99", "P106–C110"]}, "outcome": "One saddle was found on the path. The product has a lower form, which a learned potential found and DFT relaxed, and the way to it wasn't calculated.", "values": [{"quantity": "barrier, from the bound molecule to the highest saddle", "eV": {"r²SCAN+rVV10": 2.73, "HSE06-D3(BJ)": 2.71, "optB88-vdW": 2.59, "rev-vdW-DF2": 2.55, "ωB97M-V": 2.92}, "agreement": "The slab's 5 methods with dispersion span 0.37 eV, or 14% of r²SCAN+rVV10's value."}, {"quantity": "energy of the highest saddle, from the reactants apart", "eV": {"r²SCAN+rVV10": 2.2, "HSE06-D3(BJ)": 2.06, "optB88-vdW": 1.96, "rev-vdW-DF2": 2.08, "ωB97M-V": 2.34}, "agreement": "The slab's 5 methods with dispersion agree on the sign, and span 0.38 eV, or 17% of r²SCAN+rVV10's value."}, {"quantity": "reaction energy with all the products on the surface, from the reactants apart", "eV": {"r²SCAN+rVV10": -0.48, "HSE06-D3(BJ)": -0.67, "optB88-vdW": -0.63, "rev-vdW-DF2": -0.45, "ωB97M-V": -0.57}, "agreement": "The slab's 5 methods with dispersion agree on the sign, and span 0.22 eV, or 46% of r²SCAN+rVV10's value."}, {"quantity": "reaction energy with the by-product in the gas, from the reactants apart", "eV": {"r²SCAN+rVV10": -0.15, "HSE06-D3(BJ)": -0.29, "optB88-vdW": -0.21, "rev-vdW-DF2": -0.15, "ωB97M-V": -0.19}, "agreement": "The slab's 5 methods with dispersion agree on the sign, and span 0.14 eV, or 93% of r²SCAN+rVV10's value."}, {"quantity": "the same, with the product in its settled form", "eV": {"r²SCAN+rVV10": -0.31, "HSE06-D3(BJ)": -0.43, "optB88-vdW": -0.38, "rev-vdW-DF2": -0.31, "ωB97M-V": -0.37}, "agreement": "The slab's 5 methods with dispersion agree on the sign, and span 0.12 eV, or 39% of r²SCAN+rVV10's value."}, {"quantity": "desorption energy of the by-product, which includes the surface's relaxation afterwards, with no barrier searched for", "eV": {"r²SCAN+rVV10": 0.33, "HSE06-D3(BJ)": 0.38, "optB88-vdW": 0.42, "rev-vdW-DF2": 0.3, "ωB97M-V": 0.37}, "agreement": "The slab's 5 methods with dispersion agree on the sign, and span 0.12 eV, or 36% of r²SCAN+rVV10's value."}], "states": [{"state": "the saddle", "is": "a saddle", "energy_eV": 2.2, "lengths_Å": {"H99–C110": 1.77, "P106–N97": 1.85, "N97–H99": 1.09, "P106–C110": 2.56}, "angles_deg": {"N97–H99–C110": 148, "P106–C110–H99": 53, "H99–N97–P106": 84, "C110–P106–N97": 76}, "imaginary_wavenumber_per_cm": 413, "bonded_neighbours_Å": {"N97": "H98 1.02, H99 1.09, Si63 1.83, P106 1.85", "H99": "N97 1.09", "P106": "H108 1.42, H107 1.47, N97 1.85", "C110": "C112 1.51, C109 1.52, C111 1.53"}, "bader_charges_e": {"N97": -1.66, "H99": 0.46, "P106": 1.55, "C110": -0.18}, "gap_eV": {"r²SCAN+rVV10": 2.44, "HSE06-D3(BJ)": 3.01}, "dipole_e_Å": -0.17}, {"state": "the path's end", "is": "a minimum", "energy_eV": -0.48, "lengths_Å": {"H99–C110": 1.1, "P106–N97": 1.7, "N97–H99": 3.68, "P106–C110": 4.08}, "bonded_neighbours_Å": {"N97": "H98 1.02, P106 1.70, Si63 1.75", "H99": "C110 1.10", "P106": "H108 1.42, H107 1.43, N97 1.70", "C110": "H99 1.10, C112 1.52, C111 1.53, C109 1.53"}, "bader_charges_e": {"N97": -1.9, "H99": -0.03, "P106": 1.79, "C110": 0.11}, "gap_eV": {"r²SCAN+rVV10": 3.87, "HSE06-D3(BJ)": 4.54}, "dipole_e_Å": 0.37}, {"state": "the surface after the step", "is": "a minimum", "lengths_Å": {"P106–N97": 1.69}, "bonded_neighbours_Å": {"N97": "H98 1.01, P106 1.69, Si63 1.74", "P106": "H108 1.43, H107 1.43, N97 1.69"}, "bader_charges_e": {"N97": -1.91, "P106": 1.81}, "gap_eV": {"r²SCAN+rVV10": 3.78, "HSE06-D3(BJ)": 4.45}, "band_edges_from_the_vacuum_eV": {"r²SCAN+rVV10": {"highest_filled": -4.68, "lowest_empty": -0.9}, "HSE06-D3(BJ)": {"highest_filled": -5.3, "lowest_empty": -0.85}}, "dipole_e_Å": 0.38}, {"state": "the settled product", "bonded_neighbours_Å": {"N97": "H98 1.01, P106 1.70, Si63 1.74", "P106": "H107 1.42, H108 1.43, N97 1.70"}, "bader_charges_e": {"N97": -1.89, "P106": 1.77}, "gap_eV": {"r²SCAN+rVV10": 3.84, "HSE06-D3(BJ)": 4.53}, "dipole_e_Å": 0.33}]}], "rates": {"about": "Rates are by transition-state theory, from each named method's energies on r²SCAN+rVV10's structures, with a value for each temperature. The spread is the range of the methods' logarithms. rev-vdW-DF2 and optB88-vdW are close kin, so their agreement shows little. Gases are ideal, with their translation, rigid rotation, symmetry number and spin. Calculated vibrations are r²SCAN+rVV10's harmonic ones, of the whole molecule and of the surface's light atoms that it engages. A small imaginary one counts as real, and any under 50 cm⁻¹ is raised to that. Estimated vibrations come from a rule of ours, which turns a gas's rigid motions into soft vibrations and is fitted to calculated ones, so their prefactors are only typical ones. On 919 calculated states, most of them outside that fit, it misses the free energy's thermal part by 12% on average (about 13-fold in a rate at 280 °C), and by far more with bulky ligands, so it's shifted to match a like calculated state where there is one. Every site is taken to cover 0.2 nm², to match the calculated one, to ignore its neighbours and to trap each molecule that strikes it while it's empty. Desorption follows from that by detailed balance. “At once” marks a constant over kT/h, about 10¹³ s⁻¹, where this theory fails and no spread is given. A reaction's rate is how fast an unreacted site is converted for good, if that were its only reaction. A product can fall back until its by-product leaves, or until a further step uses it up, which is assumed to take a second. Only the time that a site spends unreacted is counted, so a rate can exceed that step's. The rate includes the wait for a molecule, so it can't exceed the collisions, and methods that all reach that limit may still differ on the barrier. Tunnelling, other conformers and a weakly bound molecule's free gliding are left out, so the spread isn't the whole error. These are single steps on an ideal face, and not rates of growth.", "celsius": [150, 250, 350, 450], "gas_pressure_Pa": 10, "log10_collisions_with_a_site_per_second": [4.4, 4.4, 4.3, 4.3], "the_whole_molecule": {"vibrations": "calculated", "entropy_of_adsorption_J_per_mol_K_at_250_C_and_1_bar": -155, "desorption": {"log10_prefactor_per_second_at_250_C": 16.2, "arrhenius_activation_energy_eV_at_250_C": {"r²SCAN+rVV10": 0.42, "rev-vdW-DF2": 0.36, "optB88-vdW": 0.52, "HSE06-D3(BJ)": 0.54, "ωB97M-V": 0.47}, "log10_rate_constant_per_second": {"r²SCAN+rVV10": [11.2, 12.2, 12.8, "at once"], "rev-vdW-DF2": [11.9, 12.7, "at once", "at once"], "optB88-vdW": [10.0, 11.2, 12.0, 12.6], "HSE06-D3(BJ)": [9.8, 11.1, 11.9, 12.4], "ωB97M-V": [10.6, 11.7, 12.4, 12.9], "spread": [2.1, 1.6, null, null]}}, "log10_share_of_sites_taken_if_it_did_not_react": {"r²SCAN+rVV10": [-6.7, -7.8, -8.5, -8.9], "rev-vdW-DF2": [-7.5, -8.4, -8.9, -9.3], "optB88-vdW": [-5.6, -6.8, -7.7, -8.2], "HSE06-D3(BJ)": [-5.4, -6.7, -7.5, -8.1], "ωB97M-V": [-6.2, -7.3, -8.1, -8.6], "spread": [2.1, 1.7, 1.4, 1.2]}}, "reactions": [{"equation": "PH₂(tBu) → C₄H₁₀P* + H*, by P–H scission, with the H going to the face's N, opening one of the face's Si–N bonds", "note": "By r²SCAN+rVV10 at 150 °C its product mostly falls back, so its rate rests on the assumed further step, and would be higher if that is quicker.", "vibrations": "calculated", "over_its_transition_state_from_the_bound_molecule": {"log10_prefactor_per_second_at_250_C": 11.4, "arrhenius_activation_energy_eV_at_250_C": {"r²SCAN+rVV10": 1.81, "rev-vdW-DF2": 1.69, "optB88-vdW": 1.81, "HSE06-D3(BJ)": 1.77, "ωB97M-V": 1.95}, "log10_rate_constant_per_second": {"r²SCAN+rVV10": [-10.2, -6.1, -3.3, -1.2], "rev-vdW-DF2": [-8.8, -4.9, -2.3, -0.4], "optB88-vdW": [-10.1, -6.0, -3.2, -1.2], "HSE06-D3(BJ)": [-9.7, -5.6, -2.9, -0.9], "ωB97M-V": [-11.9, -7.4, -4.4, -2.2], "spread": [3.1, 2.5, 2.1, 1.8]}}, "log10_reverse_rate_constant_per_second": {"r²SCAN+rVV10": [1.9, 4.0, 5.5, 6.5], "rev-vdW-DF2": [3.0, 4.9, 6.2, 7.1], "optB88-vdW": [2.0, 4.1, 5.5, 6.5], "HSE06-D3(BJ)": [2.4, 4.4, 5.8, 6.8], "ωB97M-V": [1.2, 3.5, 5.0, 6.1], "spread": [1.8, 1.4, 1.2, 1.0]}, "log10_rate_of_first_reaching_its_product_per_site_per_second": {"r²SCAN+rVV10": [-16.9, -13.8, -11.7, -10.2], "rev-vdW-DF2": [-16.3, -13.3, -11.3, -9.8], "optB88-vdW": [-15.7, -12.8, -10.9, -9.5], "HSE06-D3(BJ)": [-15.0, -12.3, -10.4, -9.1], "ωB97M-V": [-18.1, -14.8, -12.5, -10.8], "spread": [3.1, 2.5, 2.1, 1.7]}, "log10_rate_per_site_per_second_if_it_were_the_only_reaction": {"r²SCAN+rVV10": [-18.9, -17.9, -17.2, -16.7], "rev-vdW-DF2": [-19.3, -18.2, -17.5, -16.9], "optB88-vdW": [-17.7, -16.9, -16.4, -16.0], "HSE06-D3(BJ)": [-17.4, -16.7, -16.2, -15.8], "ωB97M-V": [-19.3, -18.2, -17.5, -16.9], "spread": [1.9, 1.5, 1.3, 1.1]}}, {"equation": "N–H* + PH₂(tBu) → N–PH(tBu)* + H₂", "vibrations": "calculated and estimated", "over_its_transition_state_from_the_bound_molecule": {"log10_prefactor_per_second_at_250_C": 10.8, "arrhenius_activation_energy_eV_at_250_C": {"r²SCAN+rVV10": 2.23, "rev-vdW-DF2": 2.05, "optB88-vdW": 2.14, "HSE06-D3(BJ)": 2.21, "ωB97M-V": 2.34}, "log10_rate_constant_per_second": {"r²SCAN+rVV10": [-15.8, -10.7, -7.2, -4.7], "rev-vdW-DF2": [-13.6, -8.9, -5.8, -3.5], "optB88-vdW": [-14.7, -9.8, -6.5, -4.1], "HSE06-D3(BJ)": [-15.5, -10.5, -7.1, -4.6], "ωB97M-V": [-17.0, -11.7, -8.1, -5.5], "spread": [3.4, 2.8, 2.3, 2.0]}}, "log10_reverse_rate_constant_per_second": {"r²SCAN+rVV10": [-9.9, -5.5, -2.6, -0.4], "rev-vdW-DF2": [-8.8, -4.6, -1.8, 0.3], "optB88-vdW": [-10.1, -5.7, -2.7, -0.5], "HSE06-D3(BJ)": [-9.4, -5.1, -2.2, -0.1], "ωB97M-V": [-11.5, -6.8, -3.6, -1.3], "spread": [2.7, 2.2, 1.8, 1.6]}, "desorption_of_its_by_product": "at once", "log10_chance_that_a_colliding_molecule_reacts_before_it_leaves": {"r²SCAN+rVV10": [-26.9, -22.8, -20.0, -18.0], "rev-vdW-DF2": [-25.5, -21.7, -19.1, -17.1], "optB88-vdW": [-24.7, -21.0, -18.5, -16.7], "HSE06-D3(BJ)": [-25.4, -21.6, -19.0, -17.0], "ωB97M-V": [-27.7, -23.4, -20.5, -18.4], "spread": [3.0, 2.4, 2.0, 1.7]}, "log10_rate_per_site_per_second_if_it_were_the_only_reaction": {"r²SCAN+rVV10": [-22.5, -18.5, -15.7, -13.7], "rev-vdW-DF2": [-21.1, -17.3, -14.7, -12.8], "optB88-vdW": [-20.3, -16.7, -14.2, -12.4], "HSE06-D3(BJ)": [-20.9, -17.2, -14.6, -12.7], "ωB97M-V": [-23.2, -19.0, -16.2, -14.1], "spread": [2.9, 2.3, 2.0, 1.7]}}, {"equation": "N–H* + PH₂(tBu) → N–PH₂* + isobutane", "vibrations": "calculated and estimated", "over_its_transition_state_from_the_bound_molecule": {"log10_prefactor_per_second_at_250_C": 11.4, "log10_rate_constant_per_second": {"r²SCAN+rVV10": [-22.0, -15.6, -11.3, -8.1], "rev-vdW-DF2": [-19.8, -13.8, -9.8, -6.9], "optB88-vdW": [-20.3, -14.3, -10.1, -7.2], "HSE06-D3(BJ)": [-21.7, -15.4, -11.1, -8.0], "ωB97M-V": [-24.2, -17.4, -12.8, -9.4], "spread": [4.4, 3.6, 3.0, 2.5]}}, "log10_rate_per_site_per_second_if_it_were_the_only_reaction": {"r²SCAN+rVV10": [-28.7, -23.4, -19.7, -17.1], "rev-vdW-DF2": [-27.3, -22.2, -18.7, -16.2], "optB88-vdW": [-25.9, -21.1, -17.8, -15.4], "HSE06-D3(BJ)": [-27.1, -22.0, -18.6, -16.1], "ωB97M-V": [-30.4, -24.7, -20.8, -18.0], "spread": [4.5, 3.6, 3.0, 2.6]}}]}, "run_times": ["placing of the adsorbate's starts, by geometry alone: 5 s on 4 vCPUs (Intel Xeon).", "relaxations with a learned potential, and not DFT, 2 runs (121 atoms): 5 to 45 s each on one shared H100.", "anneals by molecular dynamics, and relaxations with a learned potential, and not DFT, 4 runs (107 to 121 atoms): 13 to 74 s each on one shared H100.", "search for poses with the learned potential PET-MAD-S 1.6.0 and D3 (121 atoms): 2,649 s on 16 vCPUs (AMD EPYC).", "r²SCAN+rVV10 relaxation, with the learned potential PET-MAD choosing the steps, 14 runs (105 to 121 atoms): 29 to 184 s each on 16 vCPUs (AMD EPYC, Intel Xeon).", "r²SCAN+rVV10 single point, with a search for lower electronic states, 20 runs (105 to 121 atoms): 36 to 210 s each on 16 vCPUs (AMD EPYC, Intel Xeon).", "r²SCAN+rVV10 relaxation of a molecule in the DFT code, with the learned potential PET-MAD choosing the steps, 3 runs (2 to 16 atoms): 20 to 84 s each on 8 vCPUs (AMD EPYC, Intel Xeon).", "r²SCAN+rVV10 single point of a molecule in the DFT code, with a search for lower electronic states, 3 runs (2 to 16 atoms): 26 to 86 s each on 8 vCPUs (AMD EPYC, Intel Xeon).", "search for the step's paths with the learned potential PET-MAD and D3(BJ), 3 runs (121 atoms): 5,361 to 8,841 s each on 16 vCPUs (AMD EPYC).", "first guesses at the step's saddles with the learned potential PET-MAD and D3(BJ), 3 runs (121 atoms): 584 to 750 s each on 16 vCPUs (AMD EPYC).", "searches for saddles and their ends with a learned potential, and not DFT, 9 runs (121 atoms): 29 to 468 s each on one shared H100.", "turning groups about their bonds, with no energies, 3 runs: 2 to 3 s each on 4 vCPUs (AMD EPYC).", "checks of the proposed structures with the learned potential PET-MAD and D3(BJ), 3 runs (121 atoms): 242 to 290 s each on 8 vCPUs (AMD EPYC).", "r²SCAN+rVV10 search for saddles and their ends in the DFT code, with the learned potential PET-MAD choosing the steps, 3 runs (121 atoms): 831 to 1,115 s each on 32 vCPUs (AMD EPYC, Intel Xeon).", "rev-vdW-DF2 single point of a molecule in the DFT code, with a search for lower electronic states, 3 runs (2 to 16 atoms): 10 to 65 s each on 8 vCPUs (AMD EPYC, Intel Xeon).", "optB88-vdW single point of a molecule in the DFT code, with a search for lower electronic states, 3 runs (2 to 16 atoms): 10 to 65 s each on 8 vCPUs (AMD EPYC, Intel Xeon).", "HSE06-D3(BJ) single point of a molecule in the DFT code, with a search for lower electronic states, 3 runs (2 to 16 atoms): 10 to 36 s each on 8 vCPUs (AMD EPYC, Intel Xeon).", "ωB97M-V single point of a molecule in the DFT code, with a search for lower electronic states, 3 runs (2 to 16 atoms): 25 to 194 s each on 8 vCPUs (AMD EPYC, Intel Xeon).", "rev-vdW-DF2 single point, with a search for lower electronic states, 3 runs (105 to 121 atoms): 24 to 43 s each on 16 vCPUs (AMD EPYC).", "optB88-vdW single point, with a search for lower electronic states, 3 runs (105 to 121 atoms): 27 to 39 s each on 16 vCPUs (AMD EPYC, Intel Xeon).", "HSE06-D3(BJ) single point, with a search for lower electronic states (105 atoms): 12 s on one H200.", "ωB97M-V single point, with a search for lower electronic states (105 atoms): 26 s on one H200.", "rev-vdW-DF2 single points on 4 structures in the DFT code, with a search for lower electronic states, 3 runs (121 atoms): 134 to 215 s each on 16 vCPUs (AMD EPYC, Intel Xeon).", "optB88-vdW single points on 4 structures in the DFT code, with a search for lower electronic states, 3 runs (121 atoms): 154 to 409 s each on 16 vCPUs (AMD EPYC, Intel Xeon).", "HSE06-D3(BJ) single points on 4 structures in the DFT code, with a search for lower electronic states, 3 runs (121 atoms): 479 to 1,453 s each on 16 vCPUs (AMD EPYC, Intel Xeon).", "ωB97M-V single points on 4 structures in the DFT code, with a search for lower electronic states, 3 runs (121 atoms): 1,527 to 4,096 s each on 16 vCPUs (AMD EPYC, Intel Xeon).", "HSE06-D3(BJ) single point, with a search for lower electronic states, 2 runs (107 to 121 atoms): 183 to 338 s each on 16 vCPUs (Intel Xeon).", "ωB97M-V single point, with a search for lower electronic states, 2 runs (107 to 121 atoms): 362 to 1,072 s each on 16 vCPUs (AMD EPYC, Intel Xeon).", "r²SCAN+rVV10 force constants by finite differences in the DFT code, 10 runs (105 to 121 atoms): 112 to 1,834 s each on 16 vCPUs (AMD EPYC, Intel Xeon).", "r²SCAN+rVV10 force constants by finite differences in the DFT code (16 atoms): 1,417 s on 8 vCPUs (Intel Xeon).", "single points of a molecule or a capped cluster in HSE06-D3(BJ), ωB97M-V, r²SCAN+rVV10, in a triple-zeta basis, in the DFT code, 7 runs (2 to 23 atoms): 14 to 58 s each on 8 vCPUs (Intel Xeon).", "CCSD(T) of a molecule or a capped cluster in a triple-zeta basis, with MP2 in a quadruple-zeta one, in the DFT code, 3 runs (2 to 16 atoms): 15 to 217 s each on 8 vCPUs (Intel Xeon).", "CCSD(T) of a molecule or a capped cluster in a triple-zeta basis, with MP2 in a quadruple-zeta one, in the DFT code, 4 runs (21 to 23 atoms): 100 to 164 s each on 16 vCPUs (AMD EPYC, Intel Xeon)."]}